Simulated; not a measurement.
{"formula": "MnCu3Zn4", "space_group": "Pmma", "property": "orbital make-up of the electronic states", "method": {"name": "r²SCAN, with Löwdin's projections of the states", "program": "our DFT code", "known_error": "In our tests on 61 crystals, our DFT code and VASP agreed within 0.05 eV on a centre and 1 point on a share nine times in ten, but another choice of orbitals often changes a share by 10 to 60% of itself, and typically moves a centre by 0.1 eV, or by 0.3 for an early metal's d and 0.7 for a metal's p."}, "notes": ["Our DFT code projects the states on free atoms' orbitals, made orthogonal by Löwdin's method, and our own script averages over energy, so counts and shares are approximate.", "A shell's centre is the mean energy of the middle 80% of its filled states, over all its element's atoms, and its marks are the means around their 10% and 90% points. Its count includes its share of the bonds, so a formally empty shell has one too.", "In our tests against measurement (in arXiv:1505.05245 and arXiv:2007.11150), r²SCAN put the d states of Zn and Cd 1.6 to 3.2 eV too high.", "Energies are from the Fermi level, and states are counted down to −12 eV, or −17 for Zn 3d. A shell may have gaps between its marks, so its centre is a mean and needn't be a level. Weight in a distant band can pull a mark far out, and the centre too.", "Densities of states are of both spins, and are converged to about 5%, except beside narrow peaks and in dips. Those at the Fermi level are averaged over about 0.1 eV, so beside a steep edge they take in its tail.", "The remaining notes are on the crystal's structure and ground state.", "r²SCAN can give a metal moments that are too large, or that the real one lacks, and can choose the wrong order."], "caution": "Some of these results are doubtful; see the notes after them.", "values": {"filled_shells": {"Mn 3d": {"electrons_per_atom": 5.8, "centre_eV": -3.16, "lower_mark_eV": -5.0, "upper_mark_eV": -1.2}, "Cu 3d": {"electrons_per_atom": 9.8, "centre_eV": -3.42, "lower_mark_eV": -4.5, "upper_mark_eV": -2.6}, "Zn 3d": {"electrons_per_atom": 10.0, "centre_eV": -7.78, "lower_mark_eV": -8.2, "upper_mark_eV": -7.2}}, "states_at_the_fermi_level_per_eV_per_atom": 0.29, "mean_states_per_eV_per_atom_in_ranges_from_the_fermi_level": {"−1.5 to 0 eV": 0.32, "−0.3 to 0 eV": 0.3, "0 to 0.3 eV": 0.29, "0 to 1.5 eV": 0.37}, "shares_at_the_fermi_level_percent": {"Mn 3d": 27, "Cu 3d": 9, "Zn 3d": 1, "the rest": 62}, "states_at_the_fermi_level_per_eV_per_atom_of_its_element": {"Mn 3d": 0.63, "Cu 3d": 0.074, "Zn 3d": 0.008}}, "structure": {"cell": {"a": 8.555, "b": 5.489, "c": 4.386}, "sites": [["Mn", "2a", 0, 0, 0], ["Cu", "2b", 0, 0.5, 0], ["Cu", "2e", 0.25, 0, 0.3914], ["Cu", "2f", 0.25, 0.5, 0.3765], ["Zn", "4h", 0, 0.2579, 0.5], ["Zn", "4k", 0.25, 0.2563, 0.8883]], "relaxed_in": "r²SCAN", "starting_structure": "a calculated one from the Alexandria database"}, "ground_state": {"method": "r²SCAN", "program": "our DFT code", "energy_above_hull_meV_per_atom": 34, "magnetic_order": "antiferromagnetic"}, "notes_on_the_results": {"notes": ["Within 1.5 eV of the Fermi level the density of states, per eV and atom and averaged over about 0.1 eV, is highest (0.55) at +1.30 eV. Within 1.5 eV of the Fermi level it is lowest (0.28) at +0.20 eV.", "The rest of the states lies in shells that aren't named, such as most elements' outer s, or in no orbital, as between the atoms. At the Fermi level it is so large that the named shells are a poor description. Most metals' empty p shells aren't projected on, so their neighbours' counts and shares take in part of that weight."]}, "run_times": {"this_property": ["Our DFT code, r²SCAN single point with density of states (32 atoms, 128 k-points, 720-point k-mesh for the density of states, spin-polarised): 13 min on 16 vCPUs (Intel Xeon)."]}}